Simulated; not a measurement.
{"formula": "ThFe5", "space_group": "P6/mmm", "property": "surface energy and work function", "of": {"face": "(1 0 -1 0)", "terminations": ["Fe, with 2 Fe at 0.74 Å beneath it as cut", "ThFe, with Fe at 1.47 Å beneath it as cut"]}, "method": {"name": "r²SCAN on a slab", "program": "dft", "known_error": "In our r²SCAN tests on four faces of Fe and Ni, work functions were 0.25 to 1.0 eV too low, and Fe's mean surface energy matched measurement; other magnets' are untested."}, "notes": ["The slab was started in the crystal's magnetic order, and no other was tried at the face.", "The surface stress is rough: in our test on one face of a metal, it went from 0.8 to 1.9 N/m with the mesh and the thickness.", "The moments are sizes, for each element's outermost atoms, however deep those lie. Each is within a sphere whose radius is about 0.4 of its atom's shortest bond, so a change in that bond at the face changes the value by that alone.", "The cut breaks 33.7 Th–Fe (2.94 to 3.26 Å) and 24.1 Fe–Fe (2.51 to 2.94 Å) bonds per nm², for the two new faces together.", "The slab's two sides differ, so its energy and stress are their means, and any pair of numbers is in the order of the terminations.", "The slab is bare and stoichiometric. A learned potential (PET-OMat) chose its cut and starting positions, from which r²SCAN relaxed it, with its middle held. A reconstruction may have been missed, and no other thickness was tried.", "The values leave out spin–orbit coupling.", "The remaining notes are on the crystal's structure and ground state.", "r²SCAN puts the magnetic metals Cr, Fe and Co too low in energy beside many of their compounds, so one that has been made can seem unstable, most of all where that element is among its competing phases.", "r²SCAN can give a metal moments that are too large, or that the real one lacks, and can choose the wrong order."], "values": {"mean_surface_energy_J_per_m2": 1.89, "work_function_eV": [4.07, 3.13], "mean_tensile_surface_stress_averaged_over_directions_N_per_m": 1.7, "outer_atoms_move_out_from_slab_middle_A": [{"Fe": -0.01}, {"Fe": -0.16, "Th": -0.08}], "moment_within_spheres_of_topmost_atoms_μB": [{"Fe": 3.03, "Th": 0.42}, {"Fe": 2.86, "Th": 0.29}], "their_moment_within_spheres_in_the_crystal_μB": [{"Fe": 2.6, "Th": 0.4}, {"Fe": 2.69, "Th": 0.4}]}, "structure": {"cell": {"a": 5.097, "c": 4.07}, "sites": [["Th", "1a", 0, 0, 0], ["Fe", "2c", "1/3", "2/3", 0], ["Fe", "3g", 0.5, 0, 0.5]], "relaxed_in": "r²SCAN", "starting_structure": "a measured one from the Crystallography Open Database", "slab": {"atoms": 18, "thickness_A": 13.2, "surface_cell": {"a": 4.07, "b": 5.1, "gamma": 90.0}}}, "ground_state": {"method": "r²SCAN", "program": "dft", "energy_above_hull_meV_per_atom": 17, "magnetic_order": "ferromagnetic"}, "run_times": {"this_property": ["The learned potential PET-OMat, first guess at the structure, which DFT may not use (6 atoms): 11 s on 4 vCPUs (AMD EPYC).", "The learned potential PET-OMat, screening and relaxations of candidate slabs, 3 runs (at most 96 atoms): from 35 s (1 face) to 3.1 min (12 faces) on 16 vCPUs, summing to 4.4 min.", "r²SCAN relaxation in a fixed cell, 5 runs (spin-polarised, cell with vacuum): from 30 s (18 atoms, 64 k-points, 4 steps) to 6.3 min (48 atoms, 24 k-points, 5 steps) on 16 vCPUs (AMD EPYC), summing to 15 min.", "r²SCAN single point, 7 runs (spin-polarised): from 30 s (6 atoms, 2,662 k-points) to 8.9 min (48 atoms, 54 k-points, cell with vacuum) on 16 vCPUs (AMD EPYC), summing to 20 min.", "r²SCAN single point, 2 runs (6 atoms, spin-polarised): 30 s (1,936 k-points) and 1.9 min (2,310 k-points) on 4 vCPUs (AMD EPYC).", "Together these used 11 vCPU-hours.", "These runs were for 5 cuts of its faces together."]}}